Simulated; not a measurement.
{"step": "CH2CH(CH2)O* → CH2CH(CH)O* + H*", "face": "Rh(100)", "about": "Part of a network of reactions for the thermal atomic layer deposition of Rh on itself. The slab was cut from the crystal at rev-vdW-DF2's lattice (a = 3.811 Å), and is 7.6 Å thick, with its lowest 60% of atoms held. In rev-vdW-DF2 its surface energy is 14% above that of the lowest face that was tried, (111). In rev-vdW-DF2's tests of this slab with Cl, CO and an adatom, a finer k-mesh than the energies' moved an energy of adsorption by up to 0.01 eV (0.6%), a wider cell (where the site was the same) by 0.007 eV (0.4%), and more held layers by 0.02 eV (1.1%), where the percentages are of those energies' mean size.", "method": "Plane-wave PAW DFT in our DFT code. rev-vdW-DF2 made the structures and vibrations, from starts that learned potentials proposed, and r²SCAN+rVV10, optB88-vdW and RPBE are single points on those structures. optB88-vdW is close kin to rev-vdW-DF2, so their agreement shows little, and RPBE has no dispersion, so it binds large fragments too weakly. A star marks what is adsorbed. Each fragment is alone in its cell on a clean face, where a film that grows is crowded and rough. Energies are electronic, with no zero-point energy unless they say so. The slab is Rh80, with its lowest 48 atoms held, in a cell of 1.16 nm² by 25 Å, with a dipole correction. Its k-mesh is 2×2 shifted for structures and 3×3 for energies, which are extrapolated from a Gaussian smearing of 0.2 eV. Each energy had a search for lower electronic states. rev-vdW-DF2's also tested for a magnet, and the other methods have spin only where it found one. Wavenumbers are with the slab held still, so by the reduced mass the stretch of a bond to one of its atoms is too low, by up to about half where that atom is much the lighter. Reactants and products are each at their lowest found, and apart, from runs that aren't among those timed here. Atoms count as bonded within 1.22 times the sum of their covalent radii plus 0.1 Å, and hollows of different stacking aren't told apart.", "search": "The learned potential PET-MAD began 18 scans and 40 guesses with the bonds half made, and refined the lowest, which it also tried at 24 other places. Another learned potential climbed from 32 copies of the lowest tops. DFT tried 2 of the lowest paths, and a lower one may exist. Moves between sites and conformers are taken to be faster than the step. One calculator jumped between all these structures, which is the likely cause of any warning on its trajectory's energy.", "known_errors": ["Against 15 barriers of small molecules on Ru, Rh, Ir and NiAl, derived from measurements (three are those of functionals that match molecular beams, one of them RPBE), the mean absolute error was 0.41 eV (46% of the mean size) in rev-vdW-DF2, 0.50 (55%) in r²SCAN+rVV10, 0.35 (39%) in optB88-vdW and 0.16 (18%) in RPBE. On average rev-vdW-DF2 put the 7 from the gas 0.56 eV (77%) too low, the 5 splittings on the surface 0.29 eV (31%) too low and the 3 recombinations 0.28 eV (22%) too high. In rev-vdW-DF2, 29 differences between them of over 0.2 eV (0.87 on average) were 58% off, and 86% had the right sign. So rev-vdW-DF2 missed our pass mark (0.2 eV and 25%, with differences under 50% off and 85% right in sign). RPBE met it. Trends between faces are barely tested. No measured case had a halogen, a precursor or a large ligand, or was on Mo or a silicide.", "A random 162 steps were searched again on PET-MAD alone, about three times as hard and from another seed. In rev-vdW-DF2 its top was over 0.1 eV lower (about 14% of a typical barrier) in 24, and that much higher in 11. Only 10 of the lower ones were converged saddles that lead to the products, and those were at most 0.5 eV lower.", "As a test of the program alone, VASP made r²SCAN+rVV10 single points on the same structures for 1099 steps of smaller fragments without spin. Its barriers differed from our DFT code's by a mean 0.004 eV (0.6% of their mean size), and by at most 0.03."], "outcome": "The top is a saddle that was converged on DFT's forces, with a negative curvature along its mode. DFT relaxations from its two sides gave the structures before and after it. Those could stop at 0.05 eV/Å, so either may be a shelf and no true minimum.", "top_above_the_reactants_eV": {"rev-vdW-DF2": 0.67, "r²SCAN+rVV10": 0.64, "optB88-vdW": 0.75, "RPBE": 0.74, "range": "0.11 eV, 16% of their mean size (0.11 eV without RPBE)"}, "reaction_energy_eV": {"rev-vdW-DF2": 0.12, "r²SCAN+rVV10": 0.04, "optB88-vdW": 0.18, "RPBE": 0.2, "range": "0.16 eV, 119% of their mean size (0.14 eV without RPBE)", "signs": "agree"}, "rates": {"about": "By transition-state theory, at kT/h over the highest in free energy of the top and the two sides, with no tunnelling, diffusion or count of equivalent paths. Where two fragments meet, a constant is per site, and is to be multiplied by both coverages. The adsorbate's atoms vibrate harmonically on a rigid slab, with imaginary modes and those under 50 cm⁻¹ raised to that, which understates the entropy of what is loosely bound.", "°C": [200, 300, 400], "forward": {"rev-vdW-DF2_zero_point_change_to_the_top_eV": -0.14, "rev-vdW-DF2_prefactor_over_the_top_at_300_°C_per_s": "6.0e+12", "log10_rate_constant_per_s": {"rev-vdW-DF2": [7.1, 8.1, 8.9], "r²SCAN+rVV10": [7.4, 8.4, 9.1], "optB88-vdW": [6.2, 7.4, 8.3], "RPBE": [6.2, 7.4, 8.3], "range": [1.2, 1.0, 0.8], "range_without_RPBE": [1.2, 1.0, 0.8]}}, "backward": {"rev-vdW-DF2_zero_point_change_to_the_top_eV": 0.01, "rev-vdW-DF2_prefactor_over_the_top_at_300_°C_per_s": "6.9e+12", "log10_rate_constant_per_s": {"rev-vdW-DF2": [6.8, 7.9, 8.7], "r²SCAN+rVV10": [6.3, 7.5, 8.3], "optB88-vdW": [6.7, 7.8, 8.6], "RPBE": [6.9, 8.0, 8.7], "range": [0.6, 0.5, 0.4], "range_without_RPBE": [0.5, 0.4, 0.4]}}}, "in_rev-vdW-DF2": {"apart": {"CH2CH(CH2)O*": "C to 1 Rh (×2); O to 2 Rh", "CH2CH(CH)O*": "C to 2 Rh; C to 1 Rh; O to 2 Rh", "H*": "H to 2 Rh"}, "along_the_path": {"before": {"eV_against_the_top_on_the_structures_mesh": -0.65, "parting_C1–H3_Å": 1.1, "bonded": "C to 1 Rh (×2); O to 2 Rh"}, "top": {"eV_against_the_top_on_the_structures_mesh": 0.0, "parting_C1–H3_Å": 1.59, "bonded": "C to 2 Rh; H to 1 Rh; C to 1 Rh; O to 2 Rh"}, "after": {"eV_against_the_top_on_the_structures_mesh": -0.53, "parting_C1–H3_Å": 2.65, "bonded": "C to 2 Rh; H to 2 Rh; C to 1 Rh; O to 2 Rh"}}, "at_the_top": {"bonds_to_the_slab_Å": {"C1–Rh(s)": [2.05, 2.09], "H3–Rh(s)": [1.62], "C6–Rh(s)": [2.1], "O9–Rh(s)": [2.04, 2.11]}, "own_bonds_Å": {"C1–H2": 1.1, "C1–C4": 1.52, "C4–H5": 1.11, "C4–C6": 1.51, "C6–H7": 1.1, "C6–H8": 1.1, "C4–O9": 1.47}, "bader_charge_e": -0.66, "bader_charges_e": {"C1": -0.22, "H2": 0.05, "H3": 0.0, "C4": 0.44, "H5": 0.03, "C6": -0.13, "H7": 0.02, "H8": 0.02, "O9": -0.87}, "work_function_eV": {"clean": 5.37, "with_it": 4.9}, "d_band_centre_of_the_bonded_atoms_when_clean_eV": -1.69, "largest_move_of_a_slab_atom_Å": 0.23, "wavenumbers_cm-1": "806i 130 196 286 365 374 423 458 511 568 650 661 800 864 904 1003 1040 1080 1157 1225 1255 1375 1869 2860 2936 2990 2990", "structure_Å": "C1 0.00 0.00 1.70; H2 0.87 0.13 2.36; H3 0.17 -1.59 1.69; C4 -1.35 0.35 2.31; H5 -1.27 0.60 3.39; C6 -2.46 -0.65 2.08; H7 -3.42 -0.27 2.48; H8 -2.23 -1.61 2.58; O9 -1.61 1.62 1.62; Rh(s) -0.07 -1.30 0.11; Rh(s) -0.05 1.48 0.22; Rh(s) -2.79 -1.17 0.07; Rh(s) -2.90 1.53 0.04"}}, "run_times": ["a search for a fragment's poses with the learned potential PET-MAD (89 atoms): 798 s on 16 vCPUs (Intel Xeon).", "a search for a step's saddles with the learned potential PET-MAD (89 atoms): 501 s on 16 vCPUs (AMD EPYC).", "rev-vdW-DF2 search for a saddle and its ends in our DFT code, with the learned potential PET-MAD choosing the steps (89 atoms): 690 s on 16 vCPUs (AMD EPYC).", "rev-vdW-DF2 relaxation of a slab in our DFT code (80 atoms): 67 s on 16 vCPUs (Intel Xeon).", "rev-vdW-DF2 single point on a slab in our DFT code, with a search for lower electronic states, 3 runs (80 to 89 atoms): 36 to 1,337 s each on 16 vCPUs (AMD EPYC, Intel Xeon).", "r²SCAN+rVV10 single point on a slab in our DFT code, with a search for lower electronic states, 2 runs (80 to 89 atoms): 157 to 231 s each on 16 vCPUs (AMD EPYC).", "optB88-vdW single point on a slab in our DFT code, with a search for lower electronic states, 2 runs (80 to 89 atoms): 61 to 129 s each on 16 vCPUs (AMD EPYC, Intel Xeon).", "RPBE single point on a slab in our DFT code, with a search for lower electronic states, 2 runs (80 to 89 atoms): 153 to 219 s each on 16 vCPUs (Intel Xeon).", "searches for saddles and their ends with a learned potential, and not DFT (89 atoms): 5 s on one shared H100.", "rev-vdW-DF2 force constants of an adsorbate by finite differences in our DFT code, 2 runs (89 atoms): 803 to 1,100 s each on 16 vCPUs (Intel Xeon)."]}